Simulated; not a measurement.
{"material": "amorphous Si₀.₈Nb₀.₂O₁.₈N₀.₂ on GaN", "family": "amorphous insulators on GaN and silicon carbide", "design": {"channel": "GaN", "host": "Si", "guest": "Nb", "share": 0.2, "nitrogen": 0.1}, "what": "one periodic stack of amorphous Si₀.₈Nb₀.₂O₁.₈N₀.₂ and GaN(0001), with two interfaces", "formula": "Ga120Nb8H18N130O78Si32", "method": "Quenched from the melt with the learned potential PET-MAD, and partly relaxed in r²SCAN with the channel's inner planes held. The barriers use this stack's line-up, HSE06 edges for the channel, and dielectric-dependent PBE0 edges for the vibrating glass. The channel is two mirrored halves, whose backs are capped with hydrogen and face each other across a gap.", "check_against_measurements": {"summary": "Barriers for holes were compared with 18 photoemission values from three groups, mostly of simple oxides on GaN. A change of insulator within one group's values was 0.63 eV off, against 1.03 eV for predicting no change, but among the metal oxides alone it was hardly better than predicting no change. Barriers for electrons failed the same check (1.6 eV off, no better than no change), and oxynitrides, the interface's own dipole and the other properties are unchecked.", "properties": {"barrier for holes": {"bar": "missed, with an error in a change of 0.63 eV, where 0.5 was allowed and predicting no change gives 1.03", "least_change_taken_as_resolved": "0.65 eV"}}, "failed": {"barrier for electrons": "an error in a change of 1.63 eV, against a bar of 0.50 and 1.60 for predicting no change"}}, "known_limit": "Against 12 measured cases on GaN and SiC, ten of this method's conduction edges were within about 0.8 eV, as often high as low. MgO's was about 3 eV too low, and that of an oxide of Al and Ti 1.5 eV too high. So a change in the barrier for electrons between insulators was no better than predicting none.", "caveats": ["By our own rule, a cell is partly crystallised if its cations' strongest Bragg peak is over half a perfect crystal's. Glassy ones have 0.15 to 0.4 of it, and some lie between.", "The hybrid's gaps of these glasses can miss those of real films by about 2 eV either way. Silica's is 9.9 eV against a measured 8.9 (Afanas'ev and Stesmans, 2000), and MgO's barriers on GaN are 2.3 eV for holes and 0.1 for electrons, against a measured 1.2 and 2.8 (Supardan and colleagues, 2019)."], "against_photoemission": "This very pair wasn't compared. In the check's SiO₂ on GaN, the barrier for holes is within 0.1 eV of the median of 2 series of measurements (whose values span 1.2 eV). Nitrogen moves the valence edge, and this design may miss by another amount.", "quench_ps": 13.8, "partly_crystallised": false, "strongest_bragg_peak_of_the_cations": 0.208, "barriers_ev": {"electrons": 1.621, "holes": 1.603}, "r2scan_gap_at_one_k_point_ev": 0.537, "largest_force_left_ev_angstrom": 0.085, "structure_from_learned_potential": {"lattice_angstrom": [[9.567, 5.524, 0.0], [-9.567, 5.524, 0.0], [0.0, 0.0, 47.494]], "sites_fractional": [["Ga", 0.0042, 0.4971, 0.5885], ["Ga", 0.1742, 0.8298, 0.5929], ["Ga", 0.0102, 0.9973, 0.5896], ["Ga", 0.1648, 0.3257, 0.5921], ["Ga", 0.3368, 0.6617, 0.5878], ["Ga", 0.3395, 0.1627, 0.5932], ["Ga", 0.5051, 0.5014, 0.5906], ["Ga", 0.6706, 0.8307, 0.5848], ["Ga", 0.5064, 0.9991, 0.5885], ["Ga", 0.6703, 0.3315, 0.5916], ["Ga", 0.838, 0.6599, 0.59], ["Ga", 0.8356, 0.1676, 0.5867], ["N", 0.1712, 0.6659, 0.5768], ["N", 0.3363, 0.9959, 0.578], ["N", 0.1762, 0.1669, 0.5772], ["N", 0.3329, 0.4923, 0.5779], ["N", 0.5039, 0.83, 0.5757], ["N", 0.5034, 0.3326, 0.5786], ["N", 0.6735, 0.6668, 0.5758], ["N", 0.8394, 0.9989, 0.578], ["N", 0.6695, 0.1668, 0.575], ["N", 0.836, 0.494, 0.5765], ["N", 0.0063, 0.8272, 0.5781], ["N", 0.0044, 0.3301, 0.5754], ["Ga", 0.1668, 0.6673, 0.5358], ["Ga", 0.3327, 0.9997, 0.5366], ["Ga", 0.1693, 0.1681, 0.5364], ["Ga", 0.3327, 0.4976, 0.5363], ["Ga", 0.4997, 0.8333, 0.5347], ["Ga", 0.5001, 0.3324, 0.537], ["Ga", 0.6673, 0.6652, 0.535], ["Ga", 0.8354, 0.0008, 0.5353], ["Ga", 0.6667, 0.1677, 0.535], ["Ga", 0.833, 0.4982, 0.5358], ["Ga", 0.0012, 0.8319, 0.5365], ["Ga", 0.0017, 0.3337, 0.5351], ["N", 0.0, 0.5, 0.5226], ["N", 0.1667, 0.8333, 0.5226], ["N", 0.0, 0.0, 0.5226], ["N", 0.1667, 0.3333, 0.5226], ["N", 0.3333, 0.6667, 0.5226], ["N", 0.3333, 0.1667, 0.5226], ["N", 0.5, 0.5, 0.5226], ["N", 0.6667, 0.8333, 0.5226], ["N", 0.5, 0.0, 0.5226], ["N", 0.6667, 0.3333, 0.5226], ["N", 0.8333, 0.6667, 0.5226], ["N", 0.8333, 0.1667, 0.5226], ["Ga", 0.0, 0.5, 0.4814], ["Ga", 0.1667, 0.8333, 0.4814], ["Ga", 0.0, 0.0, 0.4814], ["Ga", 0.1667, 0.3333, 0.4814], ["Ga", 0.3333, 0.6667, 0.4814], ["Ga", 0.3333, 0.1667, 0.4814], ["Ga", 0.5, 0.5, 0.4814], ["Ga", 0.6667, 0.8333, 0.4814], ["Ga", 0.5, 0.0, 0.4814], ["Ga", 0.6667, 0.3333, 0.4814], ["Ga", 0.8333, 0.6667, 0.4814], ["Ga", 0.8333, 0.1667, 0.4814], ["N", 0.1667, 0.6667, 0.4679], ["N", 0.3333, 1.0, 0.4679], ["N", 0.1667, 0.1667, 0.4679], ["N", 0.3333, 0.5, 0.4679], ["N", 0.5, 0.8333, 0.4679], ["N", 0.5, 0.3333, 0.4679], ["N", 0.6667, 0.6667, 0.4679], ["N", 0.8333, 1.0, 0.4679], ["N", 0.6667, 0.1667, 0.4679], ["N", 0.8333, 0.5, 0.4679], ["N", 0.0, 0.8333, 0.4679], ["N", 1.0, 0.3333, 0.4679], ["Ga", 0.1667, 0.6667, 0.4267], ["Ga", 0.3333, 1.0, 0.4267], ["Ga", 0.1667, 0.1667, 0.4267], ["Ga", 0.3333, 0.5, 0.4267], ["Ga", 0.5, 0.8333, 0.4267], ["Ga", 0.5, 0.3333, 0.4267], ["Ga", 0.6667, 0.6667, 0.4267], ["Ga", 0.8333, 1.0, 0.4267], ["Ga", 0.6667, 0.1667, 0.4267], ["Ga", 0.8333, 0.5, 0.4267], ["Ga", 0.0, 0.8333, 0.4267], ["Ga", 1.0, 0.3333, 0.4267], ["N", 0.0, 0.5, 0.4132], ["N", 0.1667, 0.8333, 0.4132], ["N", 0.0, 0.0, 0.4132], ["N", 0.1667, 0.3333, 0.4132], ["N", 0.3333, 0.6667, 0.4132], ["N", 0.3333, 0.1667, 0.4132], ["N", 0.5, 0.5, 0.4132], ["N", 0.6667, 0.8333, 0.4132], ["N", 0.5, 0.0, 0.4132], ["N", 0.6667, 0.3333, 0.4132], ["N", 0.8333, 0.6667, 0.4132], ["N", 0.8333, 0.1667, 0.4132], ["Ga", 0.0, 0.5, 0.372], ["Ga", 0.1667, 0.8333, 0.372], ["Ga", 0.0, 0.0, 0.372], ["Ga", 0.1667, 0.3333, 0.372], ["Ga", 0.3333, 0.6667, 0.372], ["Ga", 0.3333, 0.1667, 0.372], ["Ga", 0.5, 0.5, 0.372], ["Ga", 0.6667, 0.8333, 0.372], ["Ga", 0.5, 0.0, 0.372], ["Ga", 0.6667, 0.3333, 0.372], ["Ga", 0.8333, 0.6667, 0.372], ["Ga", 0.8333, 0.1667, 0.372], ["N", 0.1667, 0.6667, 0.3585], ["N", 0.3333, 1.0, 0.3585], ["N", 0.1667, 0.1667, 0.3585], ["N", 0.3333, 0.5, 0.3585], ["N", 0.5, 0.8333, 0.3585], ["N", 0.5, 0.3333, 0.3585], ["N", 0.6667, 0.6667, 0.3585], ["N", 0.8333, 1.0, 0.3585], ["N", 0.6667, 0.1667, 0.3585], ["N", 0.8333, 0.5, 0.3585], ["N", 0.0, 0.8333, 0.3585], ["N", 1.0, 0.3333, 0.3585], ["H", 0.3333, 1.0, 0.3371], ["H", 0.1667, 0.1667, 0.3371], ["H", 0.3333, 0.5, 0.3371], ["H", 0.5, 0.8333, 0.3371], ["H", 0.6667, 0.6667, 0.3371], ["H", 0.6667, 0.1667, 0.3371], ["H", 0.8333, 0.5, 0.3371], ["H", 0.0, 0.8333, 0.3371], ["H", 1.0, 0.3333, 0.3371], ["Ga", 0.0052, 0.5011, 0.0016], ["Ga", 0.1573, 0.8361, 0.9981], ["Ga", 0.9955, 0.9997, 0.0024], ["Ga", 0.156, 0.3275, 0.9989], ["Ga", 0.3264, 0.6575, 0.9946], ["Ga", 0.3278, 0.1664, 0.9967], ["Ga", 0.4963, 0.4968, 0.0033], ["Ga", 0.6645, 0.8313, 0.9995], ["Ga", 0.4906, 0.999, 0.9977], ["Ga", 0.663, 0.3344, 0.9982], ["Ga", 0.829, 0.6653, 0.0012], ["Ga", 0.8274, 0.1633, 0.0069], ["N", 0.171, 0.6759, 0.0123], ["N", 0.3257, 0.0003, 0.0122], ["N", 0.1647, 0.1639, 0.014], ["N", 0.3244, 0.4956, 0.0126], ["N", 0.4927, 0.8304, 0.0105], ["N", 0.495, 0.3274, 0.0135], ["N", 0.6639, 0.666, 0.0148], ["N", 0.8277, 0.9984, 0.0151], ["N", 0.6605, 0.1653, 0.0125], ["N", 0.834, 0.4978, 0.0126], ["N", 0.9934, 0.8307, 0.0151], ["N", 0.9933, 0.3275, 0.0153], ["Ga", 0.1694, 0.6699, 0.0537], ["Ga", 0.3314, 0.0003, 0.0535], ["Ga", 0.1678, 0.1666, 0.0544], ["Ga", 0.3313, 0.5002, 0.054], ["Ga", 0.4979, 0.8325, 0.0528], ["Ga", 0.4985, 0.3312, 0.0544], ["Ga", 0.6671, 0.6673, 0.0553], ["Ga", 0.8328, 0.9985, 0.0559], ["Ga", 0.6639, 0.1664, 0.0547], ["Ga", 0.8334, 0.4996, 0.0543], ["Ga", 0.0001, 0.8327, 0.0551], ["Ga", 0.0009, 0.3334, 0.0559], ["N", 0.0, 0.5, 0.0682], ["N", 0.1667, 0.8333, 0.0682], ["N", 0.0, 0.0, 0.0682], ["N", 0.1667, 0.3333, 0.0682], ["N", 0.3333, 0.6667, 0.0682], ["N", 0.3333, 0.1667, 0.0682], ["N", 0.5, 0.5, 0.0682], ["N", 0.6667, 0.8333, 0.0682], ["N", 0.5, 0.0, 0.0682], ["N", 0.6667, 0.3333, 0.0682], ["N", 0.8333, 0.6667, 0.0682], ["N", 0.8333, 0.1667, 0.0682], ["Ga", 0.0, 0.5, 0.1094], ["Ga", 0.1667, 0.8333, 0.1094], ["Ga", 0.0, 0.0, 0.1094], ["Ga", 0.1667, 0.3333, 0.1094], ["Ga", 0.3333, 0.6667, 0.1094], ["Ga", 0.3333, 0.1667, 0.1094], ["Ga", 0.5, 0.5, 0.1094], ["Ga", 0.6667, 0.8333, 0.1094], ["Ga", 0.5, 0.0, 0.1094], ["Ga", 0.6667, 0.3333, 0.1094], ["Ga", 0.8333, 0.6667, 0.1094], ["Ga", 0.8333, 0.1667, 0.1094], ["N", 0.1667, 0.6667, 0.1228], ["N", 0.3333, 1.0, 0.1228], ["N", 0.1667, 0.1667, 0.1228], ["N", 0.3333, 0.5, 0.1228], ["N", 0.5, 0.8333, 0.1228], ["N", 0.5, 0.3333, 0.1228], ["N", 0.6667, 0.6667, 0.1228], ["N", 0.8333, 1.0, 0.1228], ["N", 0.6667, 0.1667, 0.1228], ["N", 0.8333, 0.5, 0.1228], ["N", 0.0, 0.8333, 0.1228], ["N", 1.0, 0.3333, 0.1228], ["Ga", 0.1667, 0.6667, 0.1641], ["Ga", 0.3333, 1.0, 0.1641], ["Ga", 0.1667, 0.1667, 0.1641], ["Ga", 0.3333, 0.5, 0.1641], ["Ga", 0.5, 0.8333, 0.1641], ["Ga", 0.5, 0.3333, 0.1641], ["Ga", 0.6667, 0.6667, 0.1641], ["Ga", 0.8333, 1.0, 0.1641], ["Ga", 0.6667, 0.1667, 0.1641], ["Ga", 0.8333, 0.5, 0.1641], ["Ga", 0.0, 0.8333, 0.1641], ["Ga", 1.0, 0.3333, 0.1641], ["N", 0.0, 0.5, 0.1775], ["N", 0.1667, 0.8333, 0.1775], ["N", 0.0, 0.0, 0.1775], ["N", 0.1667, 0.3333, 0.1775], ["N", 0.3333, 0.6667, 0.1775], ["N", 0.3333, 0.1667, 0.1775], ["N", 0.5, 0.5, 0.1775], ["N", 0.6667, 0.8333, 0.1775], ["N", 0.5, 0.0, 0.1775], ["N", 0.6667, 0.3333, 0.1775], ["N", 0.8333, 0.6667, 0.1775], ["N", 0.8333, 0.1667, 0.1775], ["Ga", 0.0, 0.5, 0.2187], ["Ga", 0.1667, 0.8333, 0.2187], ["Ga", 0.0, 0.0, 0.2187], ["Ga", 0.1667, 0.3333, 0.2187], ["Ga", 0.3333, 0.6667, 0.2187], ["Ga", 0.3333, 0.1667, 0.2187], ["Ga", 0.5, 0.5, 0.2187], ["Ga", 0.6667, 0.8333, 0.2187], ["Ga", 0.5, 0.0, 0.2187], ["Ga", 0.6667, 0.3333, 0.2187], ["Ga", 0.8333, 0.6667, 0.2187], ["Ga", 0.8333, 0.1667, 0.2187], ["N", 0.1667, 0.6667, 0.2322], ["N", 0.3333, 1.0, 0.2322], ["N", 0.1667, 0.1667, 0.2322], ["N", 0.3333, 0.5, 0.2322], ["N", 0.5, 0.8333, 0.2322], ["N", 0.5, 0.3333, 0.2322], ["N", 0.6667, 0.6667, 0.2322], ["N", 0.8333, 1.0, 0.2322], ["N", 0.6667, 0.1667, 0.2322], ["N", 0.8333, 0.5, 0.2322], ["N", 0.0, 0.8333, 0.2322], ["N", 1.0, 0.3333, 0.2322], ["H", 0.3333, 1.0, 0.2537], ["H", 0.1667, 0.1667, 0.2537], ["H", 0.3333, 0.5, 0.2537], ["H", 0.5, 0.8333, 0.2537], ["H", 0.6667, 0.6667, 0.2537], ["H", 0.6667, 0.1667, 0.2537], ["H", 0.8333, 0.5, 0.2537], ["H", 0.0, 0.8333, 0.2537], ["H", 1.0, 0.3333, 0.2537], ["Si", 0.508, 0.4391, 0.7534], ["O", 0.2186, 0.5362, 0.8415], ["O", 0.208, 0.8061, 0.6319], ["Si", 0.4432, 0.56, 0.9418], ["O", 0.1112, 0.3452, 0.7097], ["O", 0.5671, 0.4515, 0.7218], ["N", 0.4215, 0.7798, 0.7611], ["O", 0.5623, 0.0065, 0.6249], ["O", 0.4922, 0.7433, 0.8795], ["Si", 0.986, 0.3332, 0.6398], ["O", 0.6794, 0.1904, 0.9219], ["O", 0.1361, 0.662, 0.759], ["Si", 0.2764, 0.7161, 0.7404], ["Si", 0.6123, 0.4965, 0.8402], ["Si", 0.5216, 0.4535, 0.6898], ["Si", 0.4415, 0.6499, 0.7792], ["O", 0.7967, 0.1373, 0.8842], ["N", 0.4042, 0.0383, 0.7454], ["O", 0.5718, 0.3616, 0.7719], ["Nb", 0.4123, 0.0033, 0.8577], ["Si", 0.0164, 0.2118, 0.7361], ["O", 0.1234, 0.2521, 0.9637], ["Si", 0.0801, 0.1336, 0.647], ["N", 0.9755, 0.0332, 0.8683], ["O", 0.9466, 0.9529, 0.9653], ["O", 0.2621, 0.2586, 0.8067], ["O", 0.2068, 0.5596, 0.6744], ["O", 0.2691, 0.2407, 0.8624], ["O", 0.3689, 0.6835, 0.6265], ["O", 0.6547, 0.3521, 0.9603], ["O", 0.1623, 0.9901, 0.7201], ["O", 0.6452, 0.0778, 0.789], ["O", 0.6559, 0.2867, 0.6294], ["Si", 0.8262, 0.1961, 0.9166], ["O", 0.6946, 0.548, 0.8096], ["O", 0.0572, 0.0088, 0.6263], ["O", 0.3389, 0.3365, 0.7535], ["O", 0.117, 0.8543, 0.9607], ["O", 0.7433, 0.7752, 0.8725], ["Si", 0.6875, 0.6328, 0.6427], ["O", 0.5108, 0.5602, 0.8465], ["N", 0.0566, 0.2912, 0.8669], ["O", 0.3575, 0.1374, 0.631], ["O", 0.8396, 0.6739, 0.9616], ["O", 0.699, 0.8997, 0.6873], ["O", 0.9611, 0.5014, 0.7125], ["O", 0.3556, 0.045, 0.6849], ["Si", 0.3349, 0.22, 0.8339], ["O", 0.8039, 0.6115, 0.627], ["Si", 0.7081, 0.1685, 0.8183], ["Nb", 0.1241, 0.5216, 0.9315], ["O", 0.9361, 0.7843, 0.7393], ["Si", 0.8051, 0.9351, 0.9387], ["N", 0.8149, 0.5433, 0.9094], ["O", 0.1004, 0.4883, 0.9712], ["O", 0.2114, 0.5364, 0.8944], ["O", 0.5165, 0.5113, 0.9655], ["O", 0.4768, 0.3097, 0.674], ["Si", 0.301, 0.9787, 0.7164], ["O", 0.5376, 0.5551, 0.6272], ["O", 0.5292, 0.3363, 0.9153], ["N", 0.578, 0.6169, 0.9181], ["Si", 0.9686, 0.8294, 0.9495], ["Si", 0.6053, 0.9726, 0.6892], ["O", 0.7568, 0.8065, 0.6429], ["O", 0.7409, 0.512, 0.8588], ["Si", 0.9965, 0.923, 0.7198], ["O", 0.0248, 0.481, 0.6263], ["O", 0.5019, 0.3306, 0.8341], ["Si", 0.6679, 0.1548, 0.6392], ["Si", 0.907, 0.8621, 0.8831], ["Nb", 0.9621, 0.624, 0.7432], ["Si", 0.2316, 0.2532, 0.9412], ["N", 0.1052, 0.2843, 0.631], ["O", 0.6845, 0.8459, 0.9622], ["O", 0.5946, 0.1124, 0.843], ["O", 0.4754, 0.0486, 0.9615], ["O", 0.934, 0.3291, 0.672], ["O", 0.2019, 0.1616, 0.6697], ["O", 0.9567, 0.3549, 0.9193], ["Si", 0.3479, 0.161, 0.6639], ["O", 0.93, 0.0724, 0.6633], ["O", 0.8596, 0.105, 0.9388], ["O", 0.7455, 0.3251, 0.8085], ["O", 0.0874, 0.2623, 0.7661], ["O", 0.2932, 0.5029, 0.7846], ["O", 0.9196, 0.8641, 0.6897], ["Si", 0.8878, 0.5851, 0.8767], ["O", 0.385, 0.4748, 0.6895], ["O", 0.4535, 0.8572, 0.6762], ["O", 0.9684, 0.7586, 0.8724], ["O", 0.4144, 0.0539, 0.8973], ["Nb", 0.4091, 0.6671, 0.8452], ["O", 0.313, 0.414, 0.9296], ["Si", 0.9577, 0.3602, 0.7046], ["O", 0.6637, 0.1196, 0.6725], ["Nb", 0.5065, 0.1684, 0.9306], ["O", 0.0851, 0.6511, 0.9263], ["O", 0.2575, 0.8094, 0.7149], ["O", 0.5001, 0.7258, 0.8088], ["Nb", 0.6769, 0.5083, 0.9334], ["O", 0.5362, 0.5952, 0.7627], ["O", 0.3259, 0.1905, 0.956], ["Si", 0.1257, 0.1881, 0.8795], ["Si", 0.8275, 0.9084, 0.6702], ["O", 0.1552, 0.17, 0.9122], ["O", 0.986, 0.5161, 0.8662], ["O", 0.2878, 0.5899, 0.7258], ["Si", 0.7115, 0.4329, 0.7919], ["O", 0.3703, 0.8247, 0.8445], ["N", 0.9073, 0.8677, 0.9194], ["O", 0.3601, 0.6394, 0.9542], ["O", 0.8316, 0.2003, 0.6267], ["Nb", 0.2975, 0.7376, 0.654], ["Si", 0.9015, 0.1409, 0.8604], ["Si", 0.1055, 0.4661, 0.8682], ["O", 0.8363, 0.1473, 0.8294], ["Nb", 0.5274, 0.9866, 0.7578], ["O", 0.6572, 0.5813, 0.6753], ["Si", 0.259, 0.4945, 0.6989], ["Si", 0.2454, 0.3384, 0.7801], ["N", 0.8428, 0.5177, 0.7681], ["Si", 0.626, 0.7535, 0.8963], ["O", 0.9756, 0.0552, 0.7288], ["O", 0.6903, 0.8993, 0.9125], ["O", 0.8859, 0.2368, 0.7282], ["O", 0.6119, 0.0052, 0.7224], ["N", 0.3164, 0.0581, 0.8348]]}, "structure_after_r2scan": {"lattice_angstrom": [[9.567, 5.524, 0.0], [-9.567, 5.524, 0.0], [0.0, 0.0, 47.494]], "sites_fractional": [["Ga", 0.0029, 0.4975, 0.589], ["Ga", 0.1727, 0.8298, 0.5937], ["Ga", 0.0091, 0.9973, 0.5902], ["Ga", 0.1622, 0.3252, 0.5926], ["Ga", 0.3362, 0.6625, 0.5887], ["Ga", 0.3381, 0.1636, 0.5938], ["Ga", 0.5029, 0.501, 0.5909], ["Ga", 0.6698, 0.8309, 0.5859], ["Ga", 0.5046, 0.999, 0.5889], ["Ga", 0.6687, 0.3317, 0.5921], ["Ga", 0.8359, 0.66, 0.5907], ["Ga", 0.834, 0.1677, 0.5871], ["N", 0.1706, 0.6662, 0.5772], ["N", 0.3348, 0.9967, 0.5784], ["N", 0.1747, 0.167, 0.5775], ["N", 0.3312, 0.4929, 0.5781], ["N", 0.5033, 0.8305, 0.5761], ["N", 0.5023, 0.3327, 0.5788], ["N", 0.6719, 0.667, 0.5761], ["N", 0.8385, 0.9993, 0.5781], ["N", 0.6681, 0.1668, 0.5753], ["N", 0.8346, 0.4945, 0.5769], ["N", 0.0048, 0.8272, 0.5785], ["N", 0.0027, 0.3304, 0.5755], ["Ga", 0.1669, 0.6675, 0.5361], ["Ga", 0.3324, 0.9998, 0.5369], ["Ga", 0.1693, 0.1683, 0.5367], ["Ga", 0.3324, 0.4978, 0.5365], ["Ga", 0.4998, 0.8333, 0.535], ["Ga", 0.5, 0.3324, 0.5371], ["Ga", 0.6673, 0.6655, 0.5352], ["Ga", 0.8351, 0.0007, 0.5355], ["Ga", 0.6665, 0.1677, 0.5352], ["Ga", 0.8328, 0.4984, 0.5361], ["Ga", 0.0011, 0.8318, 0.5368], ["Ga", 0.0015, 0.3338, 0.5353], ["N", 0.0, 0.5, 0.5226], ["N", 0.1667, 0.8333, 0.5226], ["N", 0.0, 0.0, 0.5226], ["N", 0.1667, 0.3333, 0.5226], ["N", 0.3333, 0.6667, 0.5226], ["N", 0.3333, 0.1667, 0.5226], ["N", 0.5, 0.5, 0.5226], ["N", 0.6667, 0.8333, 0.5226], ["N", 0.5, 0.0, 0.5226], ["N", 0.6667, 0.3333, 0.5226], ["N", 0.8333, 0.6667, 0.5226], ["N", 0.8333, 0.1667, 0.5226], ["Ga", 0.0, 0.5, 0.4814], ["Ga", 0.1667, 0.8333, 0.4814], ["Ga", 0.0, 0.0, 0.4814], ["Ga", 0.1667, 0.3333, 0.4814], ["Ga", 0.3333, 0.6667, 0.4814], ["Ga", 0.3333, 0.1667, 0.4814], ["Ga", 0.5, 0.5, 0.4814], ["Ga", 0.6667, 0.8333, 0.4814], ["Ga", 0.5, 0.0, 0.4814], ["Ga", 0.6667, 0.3333, 0.4814], ["Ga", 0.8333, 0.6667, 0.4814], ["Ga", 0.8333, 0.1667, 0.4814], ["N", 0.1667, 0.6667, 0.4679], ["N", 0.3333, 1.0, 0.4679], ["N", 0.1667, 0.1667, 0.4679], ["N", 0.3333, 0.5, 0.4679], ["N", 0.5, 0.8333, 0.4679], ["N", 0.5, 0.3333, 0.4679], ["N", 0.6667, 0.6667, 0.4679], ["N", 0.8333, 1.0, 0.4679], ["N", 0.6667, 0.1667, 0.4679], ["N", 0.8333, 0.5, 0.4679], ["N", 0.0, 0.8333, 0.4679], ["N", 1.0, 0.3333, 0.4679], ["Ga", 0.1667, 0.6667, 0.4267], ["Ga", 0.3333, 1.0, 0.4267], ["Ga", 0.1667, 0.1667, 0.4267], ["Ga", 0.3333, 0.5, 0.4267], ["Ga", 0.5, 0.8333, 0.4267], ["Ga", 0.5, 0.3333, 0.4267], ["Ga", 0.6667, 0.6667, 0.4267], ["Ga", 0.8333, 1.0, 0.4267], ["Ga", 0.6667, 0.1667, 0.4267], ["Ga", 0.8333, 0.5, 0.4267], ["Ga", 0.0, 0.8333, 0.4267], ["Ga", 1.0, 0.3333, 0.4267], ["N", 0.0, 0.5, 0.4132], ["N", 0.1667, 0.8333, 0.4132], ["N", 0.0, 0.0, 0.4132], ["N", 0.1667, 0.3333, 0.4132], ["N", 0.3333, 0.6667, 0.4132], ["N", 0.3333, 0.1667, 0.4132], ["N", 0.5, 0.5, 0.4132], ["N", 0.6667, 0.8333, 0.4132], ["N", 0.5, 0.0, 0.4132], ["N", 0.6667, 0.3333, 0.4132], ["N", 0.8333, 0.6667, 0.4132], ["N", 0.8333, 0.1667, 0.4132], ["Ga", 0.0, 0.5, 0.372], ["Ga", 0.1667, 0.8333, 0.372], ["Ga", 0.0, 0.0, 0.372], ["Ga", 0.1667, 0.3333, 0.372], ["Ga", 0.3333, 0.6667, 0.372], ["Ga", 0.3333, 0.1667, 0.372], ["Ga", 0.5, 0.5, 0.372], ["Ga", 0.6667, 0.8333, 0.372], ["Ga", 0.5, 0.0, 0.372], ["Ga", 0.6667, 0.3333, 0.372], ["Ga", 0.8333, 0.6667, 0.372], ["Ga", 0.8333, 0.1667, 0.372], ["N", 0.1667, 0.6667, 0.3585], ["N", 0.3333, 1.0, 0.3585], ["N", 0.1667, 0.1667, 0.3585], ["N", 0.3333, 0.5, 0.3585], ["N", 0.5, 0.8333, 0.3585], ["N", 0.5, 0.3333, 0.3585], ["N", 0.6667, 0.6667, 0.3585], ["N", 0.8333, 1.0, 0.3585], ["N", 0.6667, 0.1667, 0.3585], ["N", 0.8333, 0.5, 0.3585], ["N", 0.0, 0.8333, 0.3585], ["N", 1.0, 0.3333, 0.3585], ["H", 0.3333, 1.0, 0.3371], ["H", 0.1667, 0.1667, 0.3371], ["H", 0.3333, 0.5, 0.3371], ["H", 0.5, 0.8333, 0.3371], ["H", 0.6667, 0.6667, 0.3371], ["H", 0.6667, 0.1667, 0.3371], ["H", 0.8333, 0.5, 0.3371], ["H", 0.0, 0.8333, 0.3371], ["H", 1.0, 0.3333, 0.3371], ["Ga", 0.008, 0.5048, 0.0021], ["Ga", 0.1573, 0.842, 0.9985], ["Ga", 0.9952, 0.0041, 0.0029], ["Ga", 0.1566, 0.3343, 0.9985], ["Ga", 0.3229, 0.6589, 0.9948], ["Ga", 0.3281, 0.1708, 0.9968], ["Ga", 0.4972, 0.5008, 0.0032], ["Ga", 0.6632, 0.8336, 0.0], ["Ga", 0.4903, 0.0031, 0.998], ["Ga", 0.6638, 0.3388, 0.9985], ["Ga", 0.8303, 0.6698, 0.0012], ["Ga", 0.8274, 0.1652, 0.0054], ["N", 0.1703, 0.6814, 0.0128], ["N", 0.3259, 0.0048, 0.0125], ["N", 0.1651, 0.1685, 0.0138], ["N", 0.3266, 0.4995, 0.0129], ["N", 0.4916, 0.8335, 0.0107], ["N", 0.4954, 0.3314, 0.0135], ["N", 0.6649, 0.6688, 0.015], ["N", 0.8265, 0.0011, 0.0153], ["N", 0.6614, 0.169, 0.0123], ["N", 0.8358, 0.5021, 0.0125], ["N", 0.9933, 0.835, 0.0153], ["N", 0.992, 0.3291, 0.0153], ["Ga", 0.1695, 0.6708, 0.0538], ["Ga", 0.3313, 0.0008, 0.0535], ["Ga", 0.1681, 0.1673, 0.0542], ["Ga", 0.3316, 0.5005, 0.054], ["Ga", 0.4975, 0.8328, 0.0528], ["Ga", 0.4984, 0.3317, 0.0543], ["Ga", 0.6672, 0.6676, 0.0552], ["Ga", 0.8325, 0.9991, 0.0558], ["Ga", 0.6645, 0.1668, 0.0544], ["Ga", 0.8336, 0.5002, 0.0541], ["Ga", 1.0, 0.8331, 0.0552], ["Ga", 0.0004, 0.333, 0.0557], ["N", 0.0, 0.5, 0.0682], ["N", 0.1667, 0.8333, 0.0682], ["N", 0.0, 0.0, 0.0682], ["N", 0.1667, 0.3333, 0.0682], ["N", 0.3333, 0.6667, 0.0682], ["N", 0.3333, 0.1667, 0.0682], ["N", 0.5, 0.5, 0.0682], ["N", 0.6667, 0.8333, 0.0682], ["N", 0.5, 0.0, 0.0682], ["N", 0.6667, 0.3333, 0.0682], ["N", 0.8333, 0.6667, 0.0682], ["N", 0.8333, 0.1667, 0.0682], ["Ga", 0.0, 0.5, 0.1094], ["Ga", 0.1667, 0.8333, 0.1094], ["Ga", 0.0, 0.0, 0.1094], ["Ga", 0.1667, 0.3333, 0.1094], ["Ga", 0.3333, 0.6667, 0.1094], ["Ga", 0.3333, 0.1667, 0.1094], ["Ga", 0.5, 0.5, 0.1094], ["Ga", 0.6667, 0.8333, 0.1094], ["Ga", 0.5, 0.0, 0.1094], ["Ga", 0.6667, 0.3333, 0.1094], ["Ga", 0.8333, 0.6667, 0.1094], ["Ga", 0.8333, 0.1667, 0.1094], ["N", 0.1667, 0.6667, 0.1228], ["N", 0.3333, 1.0, 0.1228], ["N", 0.1667, 0.1667, 0.1228], ["N", 0.3333, 0.5, 0.1228], ["N", 0.5, 0.8333, 0.1228], ["N", 0.5, 0.3333, 0.1228], ["N", 0.6667, 0.6667, 0.1228], ["N", 0.8333, 1.0, 0.1228], ["N", 0.6667, 0.1667, 0.1228], ["N", 0.8333, 0.5, 0.1228], ["N", 0.0, 0.8333, 0.1228], ["N", 1.0, 0.3333, 0.1228], ["Ga", 0.1667, 0.6667, 0.1641], ["Ga", 0.3333, 1.0, 0.1641], ["Ga", 0.1667, 0.1667, 0.1641], ["Ga", 0.3333, 0.5, 0.1641], ["Ga", 0.5, 0.8333, 0.1641], ["Ga", 0.5, 0.3333, 0.1641], ["Ga", 0.6667, 0.6667, 0.1641], ["Ga", 0.8333, 1.0, 0.1641], ["Ga", 0.6667, 0.1667, 0.1641], ["Ga", 0.8333, 0.5, 0.1641], ["Ga", 0.0, 0.8333, 0.1641], ["Ga", 1.0, 0.3333, 0.1641], ["N", 0.0, 0.5, 0.1775], ["N", 0.1667, 0.8333, 0.1775], ["N", 0.0, 0.0, 0.1775], ["N", 0.1667, 0.3333, 0.1775], ["N", 0.3333, 0.6667, 0.1775], ["N", 0.3333, 0.1667, 0.1775], ["N", 0.5, 0.5, 0.1775], ["N", 0.6667, 0.8333, 0.1775], ["N", 0.5, 0.0, 0.1775], ["N", 0.6667, 0.3333, 0.1775], ["N", 0.8333, 0.6667, 0.1775], ["N", 0.8333, 0.1667, 0.1775], ["Ga", 0.0, 0.5, 0.2187], ["Ga", 0.1667, 0.8333, 0.2187], ["Ga", 0.0, 0.0, 0.2187], ["Ga", 0.1667, 0.3333, 0.2187], ["Ga", 0.3333, 0.6667, 0.2187], ["Ga", 0.3333, 0.1667, 0.2187], ["Ga", 0.5, 0.5, 0.2187], ["Ga", 0.6667, 0.8333, 0.2187], ["Ga", 0.5, 0.0, 0.2187], ["Ga", 0.6667, 0.3333, 0.2187], ["Ga", 0.8333, 0.6667, 0.2187], ["Ga", 0.8333, 0.1667, 0.2187], ["N", 0.1667, 0.6667, 0.2322], ["N", 0.3333, 1.0, 0.2322], ["N", 0.1667, 0.1667, 0.2322], ["N", 0.3333, 0.5, 0.2322], ["N", 0.5, 0.8333, 0.2322], ["N", 0.5, 0.3333, 0.2322], ["N", 0.6667, 0.6667, 0.2322], ["N", 0.8333, 1.0, 0.2322], ["N", 0.6667, 0.1667, 0.2322], ["N", 0.8333, 0.5, 0.2322], ["N", 0.0, 0.8333, 0.2322], ["N", 1.0, 0.3333, 0.2322], ["H", 0.3333, 1.0, 0.2537], ["H", 0.1667, 0.1667, 0.2537], ["H", 0.3333, 0.5, 0.2537], ["H", 0.5, 0.8333, 0.2537], ["H", 0.6667, 0.6667, 0.2537], ["H", 0.6667, 0.1667, 0.2537], ["H", 0.8333, 0.5, 0.2537], ["H", 0.0, 0.8333, 0.2537], ["H", 1.0, 0.3333, 0.2537], ["Si", 0.5058, 0.4512, 0.7543], ["O", 0.2193, 0.5516, 0.8424], ["O", 0.2039, 0.8074, 0.6325], ["Si", 0.4487, 0.5739, 0.9416], ["O", 0.1065, 0.3467, 0.7096], ["O", 0.5691, 0.4641, 0.7231], ["N", 0.4135, 0.7862, 0.7612], ["O", 0.5538, 0.0066, 0.6257], ["O", 0.4931, 0.7589, 0.8802], ["Si", 0.98, 0.3316, 0.6402], ["O", 0.6784, 0.2019, 0.9238], ["O", 0.1288, 0.6708, 0.76], ["Si", 0.2672, 0.7203, 0.7411], ["Si", 0.6127, 0.5135, 0.8404], ["Si", 0.5183, 0.4599, 0.6913], ["Si", 0.4361, 0.6596, 0.7799], ["O", 0.7998, 0.1493, 0.8868], ["N", 0.3965, 0.0398, 0.7457], ["O", 0.5666, 0.373, 0.7733], ["Nb", 0.4065, 0.015, 0.8591], ["Si", 0.012, 0.2126, 0.7364], ["O", 0.1255, 0.2572, 0.9635], ["Si", 0.0761, 0.1342, 0.6475], ["N", 0.9778, 0.0509, 0.869], ["O", 0.9425, 0.96, 0.9661], ["O", 0.2598, 0.2686, 0.8067], ["O", 0.2054, 0.566, 0.675], ["O", 0.2719, 0.2663, 0.8622], ["O", 0.3697, 0.688, 0.6273], ["O", 0.6563, 0.3653, 0.9609], ["O", 0.1543, 0.9884, 0.72], ["O", 0.6336, 0.0849, 0.7908], ["O", 0.6544, 0.2882, 0.6299], ["Si", 0.8247, 0.2056, 0.9192], ["O", 0.6971, 0.5633, 0.81], ["O", 0.0542, 0.0092, 0.6269], ["O", 0.3367, 0.3491, 0.7535], ["O", 0.1188, 0.8709, 0.9616], ["O", 0.7465, 0.7951, 0.8727], ["Si", 0.6821, 0.6339, 0.6431], ["O", 0.5129, 0.5784, 0.847], ["N", 0.055, 0.3081, 0.8683], ["O", 0.3561, 0.1477, 0.6318], ["O", 0.8424, 0.6842, 0.9619], ["O", 0.6963, 0.9019, 0.6883], ["O", 0.9554, 0.5003, 0.7132], ["O", 0.3504, 0.0474, 0.6852], ["Si", 0.335, 0.2363, 0.8344], ["O", 0.8005, 0.6145, 0.6277], ["Si", 0.7011, 0.1789, 0.8198], ["Nb", 0.1313, 0.5267, 0.9337], ["O", 0.9245, 0.7854, 0.7399], ["Si", 0.8038, 0.9434, 0.9402], ["N", 0.8199, 0.5579, 0.9099], ["O", 0.1211, 0.495, 0.974], ["O", 0.2096, 0.5525, 0.8955], ["O", 0.5202, 0.5238, 0.9655], ["O", 0.4701, 0.3129, 0.6765], ["Si", 0.2945, 0.98, 0.7167], ["O", 0.5325, 0.553, 0.6276], ["O", 0.5307, 0.3479, 0.9155], ["N", 0.5815, 0.6298, 0.9178], ["Si", 0.9693, 0.8408, 0.9497], ["Si", 0.6031, 0.9754, 0.6905], ["O", 0.7485, 0.8076, 0.6431], ["O", 0.7402, 0.5295, 0.8594], ["Si", 0.9888, 0.9221, 0.7201], ["O", 0.0158, 0.4784, 0.6267], ["O", 0.5016, 0.348, 0.8341], ["Si", 0.6631, 0.1545, 0.6398], ["Si", 0.9098, 0.8794, 0.8835], ["Nb", 0.9549, 0.6265, 0.7433], ["Si", 0.2354, 0.2647, 0.9408], ["N", 0.1006, 0.2844, 0.6314], ["O", 0.6811, 0.8461, 0.9628], ["O", 0.5899, 0.1256, 0.845], ["O", 0.4746, 0.0603, 0.9625], ["O", 0.9296, 0.3278, 0.6723], ["O", 0.1964, 0.1638, 0.6705], ["O", 0.9579, 0.3619, 0.9231], ["Si", 0.3437, 0.1658, 0.665], ["O", 0.9252, 0.0729, 0.6634], ["O", 0.8484, 0.1121, 0.943], ["O", 0.7402, 0.3355, 0.8099], ["O", 0.0841, 0.2681, 0.7661], ["O", 0.2887, 0.5118, 0.7854], ["O", 0.9145, 0.8648, 0.6896], ["Si", 0.8876, 0.6012, 0.8772], ["O", 0.3832, 0.4835, 0.6915], ["O", 0.4511, 0.8585, 0.6777], ["O", 0.9701, 0.7748, 0.873], ["O", 0.4097, 0.0633, 0.8986], ["Nb", 0.4094, 0.6844, 0.8458], ["O", 0.3151, 0.4274, 0.9303], ["Si", 0.9519, 0.3601, 0.7049], ["O", 0.6602, 0.1208, 0.673], ["Nb", 0.5044, 0.1797, 0.9314], ["O", 0.0888, 0.6546, 0.9324], ["O", 0.2493, 0.8107, 0.7149], ["O", 0.4973, 0.7402, 0.8089], ["Nb", 0.6798, 0.5191, 0.9334], ["O", 0.533, 0.6064, 0.7637], ["O", 0.3308, 0.2036, 0.956], ["Si", 0.128, 0.2065, 0.8794], ["Si", 0.8222, 0.9093, 0.6704], ["O", 0.1601, 0.1841, 0.9118], ["O", 0.9863, 0.5326, 0.8672], ["O", 0.2725, 0.5886, 0.7274], ["Si", 0.7078, 0.4431, 0.7929], ["O", 0.3668, 0.8372, 0.8453], ["N", 0.9092, 0.8823, 0.9199], ["O", 0.3659, 0.6525, 0.9543], ["O", 0.8259, 0.1976, 0.627], ["Nb", 0.2973, 0.7427, 0.6546], ["Si", 0.9013, 0.1567, 0.8619], ["Si", 0.1059, 0.4833, 0.869], ["O", 0.8304, 0.1603, 0.8313], ["Nb", 0.5219, 0.9934, 0.7588], ["O", 0.6525, 0.5845, 0.6757], ["Si", 0.2537, 0.4993, 0.7], ["Si", 0.2424, 0.348, 0.7803], ["N", 0.838, 0.5206, 0.7685], ["Si", 0.6284, 0.7685, 0.8965], ["O", 0.9705, 0.0557, 0.7294], ["O", 0.6917, 0.9118, 0.9137], ["O", 0.8812, 0.2367, 0.7285], ["O", 0.6097, 0.0104, 0.7233], ["N", 0.3132, 0.0742, 0.8368]]}, "definitions": "The barrier for holes is the channel's valence edge less the insulator's, and that for electrons is the insulator's conduction edge less the channel's. By our own rule, the glass's valence edge passes over one filled level for every 20 anions, which in oxides usually puts it 0.2 to 0.7 eV under the highest, and with nitrogen can put it further. Its conduction edge passes over up to as many empty levels that are spread over fewer than ten atoms.", "run_times": ["r²SCAN and HSE06 on the channel's crystal (4 atoms): 11 s on 16 vCPUs (Intel Xeon).", "melt, quench and vibrations of the glass with PET-MAD, 6 runs (120 atoms): 1,281 to 1,448 s each on 4 vCPUs (Intel Xeon).", "r²SCAN relaxation of the glass in the DFT code, 6 runs (120 atoms): 197 to 695 s each on 16 vCPUs (AMD EPYC, Intel Xeon).", "levels of the glass in the DFT code, once with HSE06 and twice with dielectric-dependent PBE0, 6 runs (120 atoms): 261 to 996 s each on 16 vCPUs (AMD EPYC, Intel Xeon).", "melt and quench of the insulator on the channel with PET-MAD, 10 runs (296 atoms): 932 to 1,786 s each on 16 vCPUs (AMD EPYC, Intel Xeon).", "r²SCAN relaxation of the stack in the DFT code, 10 runs (386 atoms): 459 to 1,444 s each on 16 vCPUs (AMD EPYC, Intel Xeon)."]}